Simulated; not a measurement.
{"formula": "C7H18N2", "space_group": "Cmc2_1", "property": "relaxed structure and formation energy", "method": {"name": "r²SCAN+rVV10", "program": "dft", "known_error": "On molecular and organic crystals with hydrogen in our tests, none with a Hubbard U, it put 14 formation energies 0.1 eV per atom below their measured enthalpies, and made volumes 5% too small, on average. Its competing phases and elements may have used any of our builds. Put on one zero, their energies agreed within 0.13 meV per atom in nine of ten, but about one magnetic run in fifty ended in another state."}, "notes": ["The hull is built from a list of measured and predicted phases of these elements, in the same method. Most of those were relaxed by a learned potential and then loosely by DFT, which in a few left the potential's cell as it was.", "The formation energy leaves out zero-point energy, which matters with so much hydrogen, and in our tests those of compounds rich in N–H bonds lay 0.06 to 0.19 eV per atom below their measured enthalpies.", "The cohesive energy is relative to free atoms, and not to free molecules.", "An organic compound can lie far above the hull and still keep, since its bonds change only over high barriers.", "The groups are judged by their atoms' distances, and leave out bonds to metals.", "A label such as C1 counts that element's sites, in the structure's order.", "The formation energy is relative to graphite, H₂ molecules and N₂ molecules.", "Our list of phases has no other structure of this formula, so none was compared.", "In a crystal of molecules, the gap in r²SCAN+rVV10 was typically 35 to 45% narrower than by G₀W₀ in our tests."], "values": {"formation_energy_eV_per_atom": -0.192, "energy_above_hull_meV_per_atom": 59, "cohesive_energy_eV_per_atom": 4.1, "band_gap_eV": 5.05, "gap_is_direct": false, "least_direct_gap_eV": 5.22, "density_g_per_cm3": 1.12, "volume_Å3_per_atom": 7.16, "magnetic_order": "none", "covalent_groups_of_non_metals_per_formula_unit": {"C7H18N2": 1}, "dimensions_of_bonding": 0, "is_polar": true, "nearest_neighbours_Å": {"H–N": 1.02, "C–H": 1.1}, "neighbours": {"C1, C2 and C3": "2 H at 1.10 Å (106° apart) and 2 C at 1.52 Å (C–C–C 112 to 114°)", "C4": "2 H at 1.10 Å (106° apart), 1 N at 1.46 Å and 1 C at 1.52 Å (N–C–C 116°)", "H1, H2, H3, H4, H5, H6, H7 and H8": "1 C at 1.10 Å", "H9": "1 N at 1.02 Å, facing 1 N at 2.07 Å (N–H···N 161°)", "H10": "1 N at 1.02 Å, facing 1 N at 2.47 Å (N–H···N 148°)", "N": "2 H at 1.02 Å (107° apart) and 1 C at 1.46 Å"}, "lowest_mixture_of_other_formulas": [{"formula": "CH4", "space_group": "I-43m", "share_of_atoms": 0.556, "formation_energy_eV_per_atom": -0.258, "structure_is_from": "the Materials Project"}, {"formula": "NH3", "space_group": "P2_13", "share_of_atoms": 0.296, "formation_energy_eV_per_atom": -0.365, "structure_is_from": "the Materials Project"}, {"formula": "C", "share_of_atoms": 0.148}], "energy_above_that_mixture_meV_per_atom": 59}, "structure": {"cell": {"a": 22.661, "b": 6.306, "c": 5.414}, "sites": [["C", "4a", 0, 0.2123, 0], ["C", "8b", 0.056, 0.2938, 0.1229], ["C", "8b", 0.1125, 0.205, 0.012], ["C", "8b", 0.1675, 0.2808, 0.148], ["H", "4a", 0, 0.0384, 0.0046], ["H", "4a", 0, 0.2567, 0.8039], ["H", "8b", 0.0545, 0.2531, 0.3201], ["H", "8b", 0.0569, 0.4676, 0.1144], ["H", "8b", 0.111, 0.0313, 0.0178], ["H", "8b", 0.1158, 0.2491, 0.8163], ["H", "8b", 0.1624, 0.2471, 0.3457], ["H", "8b", 0.171, 0.4537, 0.1325], ["H", "8b", 0.2315, 0.2263, 0.8848], ["H", "8b", 0.2224, 0.0285, 0.0792], ["N", "8b", 0.2234, 0.1895, 0.0661]], "relaxed_in": "r²SCAN+rVV10", "before_relaxation": {"source": "a measured one from the Crystallography Open Database", "space_group": "Cmc2_1", "cell": {"a": 22.806, "b": 6.45, "c": 5.813}, "sites": [["C", "4a", 0, 0.2141, 0], ["C", "8b", 0.0559, 0.2981, 0.1126], ["C", "8b", 0.1115, 0.2092, 0.0108], ["C", "8b", 0.1673, 0.2872, 0.1329], ["H", "4a", 0, 0.0625, 0.0103], ["H", "4a", 0, 0.2516, 0.8366], ["H", "8b", 0.0549, 0.2664, 0.2774], ["H", "8b", 0.0567, 0.4493, 0.0959], ["H", "8b", 0.1101, 0.0577, 0.021], ["H", "8b", 0.1136, 0.2467, 0.8476], ["H", "8b", 0.1635, 0.2567, 0.2974], ["H", "8b", 0.1689, 0.4383, 0.1166], ["H", "8b", 0.2222, 0.232, 0.8961], ["H", "8b", 0.224, 0.071, 0.0671], ["N", "8b", 0.2227, 0.203, 0.0544]]}}, "measured": ["Measured at 213 K: a = 22.806 Å, b = 6.450 Å and c = 5.813 Å (Gotthardt et al., Acta Crystallographica C, 1997; COD 2006727). The relaxed volume is 9.5% smaller. In the measured cell, the relaxed fractional coordinates put every atom but H within 0.09 Å of its measured place, and every H within 0.28 Å. A measured place of H is often rough, above all where it was found with X-rays, which hardly see H and put it too near the atom that it is bonded to."], "notes_on_the_results": {"notes": ["DFT reaches this structure both by itself and after a learned potential has taken the relaxation's first steps. No distortion of lower symmetry was looked for, except any that an order of spins or orbitals brings, so the crystal may be unstable against one.", "Its volume ends 10% smaller and its cell's c ends 7% shorter than in the measured structure from which it began. The calculation leaves out thermal and zero-point expansion.", "The strongest bonds, judged by their lengths, form separate C₇H₁₈N₂ groups, and the shortest contact between those is H–N at 2.07 Å. Between atoms other than H it is N–N at 3.06 Å.", "No moments survive from a start with parallel spins.", "The band gap is indirect, from the zone-boundary point k = (1, 0, 0) to a point near k = (0, 0.46, 0.46). The least direct gap lies at a point near k = (0.3, 0, 0). Here k is in the reciprocal axes of the conventional cell."]}, "run_times": {"relaxation_and_ground_state": ["The learned potential PET-MAD, first guess at the structure, which DFT may not use (54 atoms): 27 s on 4 vCPUs (AMD EPYC).", "r²SCAN+rVV10 single point, 2 runs (54 atoms, 20 k-points, spin-polarised): 9 to 11 s each on 16 vCPUs (AMD EPYC).", "r²SCAN+rVV10 relaxation, 5 runs (54 atoms): from 7 s (32 k-points, 2 steps) to 24 s (20 k-points, 11 steps) on 16 vCPUs (AMD EPYC), summing to 71 s.", "r²SCAN+rVV10 single point with band energies, 3 runs (54 atoms, 32 k-points): from 7 s (bands at 7 k-points) to 13 s (bands at 47 k-points) on 16 vCPUs (AMD EPYC), summing to 32 s.", "Together these used 35 vCPU-minutes."]}}